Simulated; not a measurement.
{"formula": "Co3Al", "space_group": "Cmcm", "property": "magnetic ground state among collinear orders", "method": {"name": "r²SCAN", "program": "dft", "known_error": "On metals of V to Ni other than oxides and halides in our tests, it told rightly whether a magnet has a net moment or is an antiferromagnet in 82 of 96, made strong magnets' net moments 14% too large on average, and gave moments to 13 of 22 that have no magnetic order. Its competing phases and elements may have used any of our builds. Put on one zero, their energies agreed within 0.13 meV per atom in nine of ten, but about one magnetic run in fifty ended in another state."}, "notes": ["The moments are spins alone, and a site's is that within a sphere whose radius is about 0.4 of its atom's shortest bond.", "A label such as Co2 counts that element's sites, in the structure's order.", "Moments that are too large can reverse the polarisation's sign, as they do in iron.", "r²SCAN puts the magnetic metals Cr, Fe and Co too low in energy beside many of their compounds, so one that has been made can seem unstable, most of all where that element is among its competing phases.", "In our tests r²SCAN made most magnetic metals' net moments too large, a few by over half. A weak moment can be several times too large, and even a large one may not be real."], "caution": "Some of these results are doubtful; see the notes after them.", "values": {"magnetic_order": "ferromagnetic", "kind_of_order_is_decided_in_this_method": true, "net_moment_μB_per_formula_unit": 4.93, "magnetisation_T": 1.26, "site_moments_μB": {"Co2": 1.59, "Co1": 2.15, "Al": -0.05}, "spin_polarisation_at_fermi_level_percent": -54, "list_of_orders": [{"order": "parallel spins", "energy_meV_per_magnetic_atom": 0}, {"order": "spins opposed in none of the Co1–Co2 pairs at 2.44 Å, half at 2.46 Å and none of the Co2–Co2 pairs at 2.81 Å", "energy_meV_per_magnetic_atom": 65}, {"order": "spins opposed in 1/3 of the Co1–Co2 pairs at 2.44 Å, none at 2.46 Å and all of the Co2–Co2 pairs at 2.81 Å", "energy_meV_per_magnetic_atom": 112}, {"order": "spins opposed in all of the Co1–Co2 pairs at 2.44 Å, all at 2.46 Å and none of the Co2–Co2 pairs at 2.81 Å (0.9 to 1.5 μB on Co)", "energy_meV_per_magnetic_atom": 385}]}, "structure": {"cell": {"a": 5.653, "b": 8.009, "c": 4.02}, "sites": [["Co", "4c", 0, 0.1286, 0.25], ["Co", "8g", 0.2434, 0.8774, 0.25], ["Al", "4c", 0, 0.6261, 0.25]], "relaxed_in": "r²SCAN", "starting_structure": "a calculated one from the Open Quantum Materials Database"}, "ground_state": {"method": "r²SCAN", "program": "dft", "energy_above_hull_meV_per_atom": 37}, "notes_on_the_results": {"notes": ["By their coarse meshes of k-points, the list's energies can be several meV off.", "The polarisation is averaged over about 0.1 eV, and is negative since it favours the minority spin.", "The crystal's relaxation began in space group P6_3/mmc with 8 atoms in the primitive cell, and didn't keep that symmetry.", "This is the lowest state found from 29 collinear starts. The list's distances and energies, per Co, are from rougher runs with fewer k-points, on one structure close to the final one. The list leaves out further states, from +113 up.", "Parallel spins gain 153 meV per Co by a distortion that changes the crystal's symmetry, to which an opposed order led."]}}